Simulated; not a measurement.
{"material": "amorphous SiO₂/largely crystalline HfO₂ with an oxide layer of 50% Lu and 50% Sr", "family": "dipole layers between amorphous silica and largely crystalline hafnia", "design": {"dopant": "Sr", "codopant": "Lu", "share": 50}, "added_cations_1e14_per_cm2": {"Lu": 3.63, "Sr": 3.63}, "method": "Learned potentials made this structure. NEP89 quenched the two films, and PET-MAD relaxed them, and then, with every mass set to 25 u, melted the middle of the stack at 5000 K, held it at 3200 K for 4.5 ps, cooled it to 1400 K in 9 ps and then to 100 K, and relaxed it. r²SCAN at 500 eV (PAW, Γ point, dipole correction) then relaxed it for up to 12 steps, towards 0.12 eV/Å. Atoms tagged 0 stayed where the potentials put them, and those tagged 2 moved as one body. The undoped stacks' and crystalline oxides' values were calculated beforehand in the DFT code, with the same PAW files. A threshold shift is the vacuum step of a blank, which is the same stack with a layer of HfO₂, less this stack's.", "check_against_measurements": "This method missed its check: for six elements, differences between mean shifts were 0.32 V off, where 0.25 was allowed and predicting no change gives 0.44. That supports a large change's direction, and not its size. The other quantities are unchecked. No measured shift was compared for Lu. Measured with Sr alone, in other stacks: the most negative of five caps of unknown dose (Kirsch et al., Applied Physics Letters, 2008), whose shifts were 0.25 to 0.6 V in size (Sivasubramani et al., VLSI Symposium 2007).", "limits": "There is no silicon channel, gate metal or fixed charge, and the layer was put at the interface by hand. The potentials have no explicit long-range electrostatics. PET-MAD's energies favour large dipoles more than r²SCAN's do, so it probably exaggerates differences between layers. The slab's free faces can set its gap. The melt's height is fixed by an assumed volume for each oxide, which the added thickness mostly repeats.", "note": "This is one small glass. Its step scatters from glass to glass by 0.6 to 1.2 V, depending on the layer, so only the mean of many is a prediction. A state's shares are as the DFT code divides it among the atoms, and another division would give other shares.", "zero_of_the_shifts": "The blank only adds HfO₂ to HfO₂, which should shift nothing, yet its vacuum step lies 0.26 ± 0.05 V from that of the stack with no layer, for an unknown cause. So the zero of these shifts is unsure by about that much, and those from the blank were mostly more negative than the measured ones.", "threshold_shift_of_all_cells_V": {"mean": -0.801, "standard_error": 0.08, "cells": 128, "mean_from_the_stack_with_no_layer": -0.537}, "r2SCAN": {"vacuum_step_hafnia_less_silica_eV": -0.813, "slab_gap_eV": 4.404, "highest_filled_state_shares": {"O": 0.94, "Si": 0.01, "Hf": 0.03, "Lu": 0.02, "Sr": 0.0}, "lowest_empty_state_shares": {"O": 0.61, "Si": 0.33, "Hf": 0.01, "Lu": 0.02, "Sr": 0.03}, "threshold_shift_V": -0.746, "largest_force_left_eV_per_angstrom": 0.092, "dopants": {"Lu": {"effective_coordination_number": 4.87, "oxygen_bond_angstrom": 2.186, "share_of_its_oxygens_on_Si": 0.62, "share_of_its_oxygens_on_Hf": 0.43}, "Sr": {"effective_coordination_number": 4.88, "oxygen_bond_angstrom": 2.54, "share_of_its_oxygens_on_Si": 0.75, "share_of_its_oxygens_on_Hf": 0.19}}, "Si_O_Si_bridges": 38, "oxygens_on_one_Si": 19, "O_O_bonds": 0}, "structure_from_the_learned_potentials": {"cell_angstrom": [10.5, 10.5, 29.0], "elements": "O O Si O O O O Si Si O O Si O O O Si O O Si Si Si O O Si O O O Si O O Si Si O O O O O Si Si O O O Si Si O O Si O O Si O O O O O O O O O Si O Si Si O O O O Si Si O O Si O Hf O Hf O Hf Hf O O Hf Hf O O O O Hf O O O O O O O Hf O Hf O Hf O Hf O O Hf O O Hf O O O Hf O Hf O O O O O Hf O O O Hf O O O O Hf Hf O Hf Hf Hf O O O Hf O O O O O Hf O Lu Sr O O Lu O O Sr Lu O Lu O O O Sr Sr O", "tags": "011101000101001110010010000011001100010010101110111010100001101011110111112211121121222211222112111112122111222222221111121112121221121222211222111111111111111111", "positions_angstrom": [[2.293, 9.936, 7.136], [7.779, 0.542, 9.987], [3.232, 7.765, 15.169], [10.156, 6.869, 16.62], [10.026, 10.475, 7.342], [9.733, 5.689, 11.838], [7.614, 9.796, 6.033], [3.198, 8.731, 6.542], [0.568, 2.601, 8.61], [3.661, 3.803, 13.79], [9.346, 1.275, 5.245], [4.616, 2.437, 13.742], [1.461, 1.271, 8.617], [9.196, 4.045, 5.376], [5.127, 2.036, 15.237], [6.839, 6.161, 9.693], [3.551, 8.678, 13.947], [6.15, 9.936, 8.189], [1.002, 10.329, 8.036], [6.613, 5.931, 14.856], [3.392, 6.002, 7.418], [3.493, 7.612, 7.695], [7.899, 4.952, 14.779], [0.441, 7.893, 5.742], [5.853, 1.203, 6.227], [0.282, 7.858, 7.384], [1.754, 5.787, 7.485], [6.083, 5.442, 6.684], [8.403, 6.789, 9.817], [5.106, 0.454, 10.542], [0.398, 6.431, 8.194], [9.341, 2.633, 6.166], [6.726, 4.701, 10.329], [2.798, 5.006, 11.114], [2.081, 8.043, 5.47], [0.166, 2.857, 7.068], [4.703, 9.292, 6.06], [2.294, 5.024, 9.611], [6.062, 10.117, 6.572], [10.09, 9.16, 5.161], [6.275, 6.431, 13.302], [6.029, 2.026, 8.688], [6.518, 7.667, 12.232], [9.2, 10.286, 5.936], [0.973, 9.322, 9.277], [1.521, 3.668, 9.283], [0.726, 9.455, 10.858], [9.614, 5.577, 7.598], [10.49, 8.062, 11.234], [3.713, 4.787, 15.09], [9.772, 2.348, 9.579], [6.267, 6.156, 8.127], [7.951, 9.427, 18.1], [4.55, 5.86, 6.217], [5.845, 2.696, 12.748], [10.116, 6.56, 5.23], [7.469, 5.895, 5.911], [5.995, 3.833, 6.688], [8.076, 2.392, 7.145], [6.234, 0.518, 9.43], [3.567, 1.349, 13.128], [9.087, 5.544, 6.022], [9.072, 1.3, 10.638], [3.85, 4.76, 8.388], [2.045, 9.728, 11.672], [0.274, 7.336, 14.054], [6.026, 7.193, 10.727], [0.24, 7.94, 15.508], [6.465, 2.39, 7.17], [8.755, 1.982, 12.041], [1.034, 6.192, 9.666], [9.207, 7.077, 11.236], [0.673, 10.317, 17.815], [7.992, 0.259, 19.65], [4.618, 0.551, 21.83], [8.11, 1.813, 23.409], [10.368, 2.849, 16.643], [10.203, 3.445, 18.595], [0.915, 0.595, 19.652], [6.356, 2.964, 23.838], [2.904, 4.024, 16.234], [4.826, 5.826, 19.649], [9.857, 4.398, 22.306], [1.2, 4.88, 18.204], [4.618, 5.801, 21.824], [9.864, 0.522, 23.783], [1.107, 0.556, 21.825], [4.612, 7.06, 23.406], [2.798, 10.179, 19.941], [6.367, 6.916, 18.803], [9.866, 8.214, 23.836], [8.114, 8.529, 22.022], [4.615, 8.528, 22.017], [4.626, 4.67, 18.152], [1.489, 2.41, 19.137], [4.611, 1.813, 23.409], [5.27, 5.158, 15.357], [1.427, 6.118, 19.735], [9.478, 1.638, 19.158], [6.012, 1.119, 16.736], [9.157, 7.191, 19.413], [1.108, 1.813, 23.407], [6.301, 9.848, 20.295], [1.107, 3.28, 22.016], [1.11, 7.064, 23.402], [10.147, 0.877, 14.474], [2.935, 6.194, 14.65], [9.834, 0.906, 16.32], [6.367, 0.522, 23.78], [4.61, 3.275, 22.014], [2.86, 5.771, 23.768], [9.863, 9.65, 22.309], [8.106, 5.806, 21.825], [2.859, 4.394, 22.303], [8.108, 3.279, 22.018], [1.102, 5.804, 21.822], [4.073, 1.834, 18.196], [2.919, 4.652, 20.164], [3.267, 7.121, 19.411], [8.036, 5.63, 19.514], [9.878, 4.653, 20.221], [2.861, 8.211, 23.834], [6.542, 1.381, 18.772], [4.742, 0.547, 19.613], [1.056, 7.896, 18.878], [6.361, 5.771, 23.782], [9.836, 9.786, 20.137], [6.361, 8.212, 23.839], [6.163, 8.353, 17.185], [6.366, 9.646, 22.311], [8.118, 0.555, 21.827], [9.808, 8.464, 18.105], [3.028, 3.576, 18.16], [6.359, 4.398, 22.308], [7.914, 1.358, 16.195], [9.858, 2.965, 23.836], [2.861, 0.522, 23.776], [8.112, 7.061, 23.41], [2.86, 2.962, 23.834], [8.68, 4.622, 17.898], [6.406, 4.628, 20.256], [1.113, 8.53, 22.012], [9.857, 5.772, 23.778], [2.864, 9.646, 22.309], [4.205, 7.77, 16.501], [1.128, 5.844, 12.84], [1.039, 2.037, 13.077], [5.977, 9.097, 12.657], [1.832, 8.262, 15.98], [9.776, 4.824, 15.752], [10.194, 0.196, 11.086], [6.949, 7.161, 15.835], [7.801, 0.096, 13.713], [4.019, 9.972, 12.297], [8.149, 7.854, 12.207], [2.827, 8.737, 18.068], [0.426, 4.315, 13.997], [4.807, 9.745, 18.106], [6.218, 9.886, 15.874], [4.804, 3.253, 10.579], [7.874, 4.132, 12.434], [9.804, 9.2, 15.977]]}, "structure_after_r2SCAN": {"cell_angstrom": [10.5, 10.5, 29.0], "elements": "O O Si O O O O Si Si O O Si O O O Si O O Si Si Si O O Si O O O Si O O Si Si O O O O O Si Si O O O Si Si O O Si O O Si O O O O O O O O O Si O Si Si O O O O Si Si O O Si O Hf O Hf O Hf Hf O O Hf Hf O O O O Hf O O O O O O O Hf O Hf O Hf O Hf O O Hf O O Hf O O O Hf O Hf O O O O O Hf O O O Hf O O O O Hf Hf O Hf Hf Hf O O O Hf O O O O O Hf O Lu Sr O O Lu O O Sr Lu O Lu O O O Sr Sr O", "tags": "011101000101001110010010000011001100010010101110111010100001101011110111112211121121222211222112111112122111222222221111121112121221121222211222111111111111111111", "positions_angstrom": [[2.293, 9.936, 7.136], [7.756, 0.542, 9.966], [3.195, 7.741, 15.031], [10.129, 6.855, 16.454], [10.026, 10.475, 7.342], [9.732, 5.688, 11.726], [7.614, 9.796, 6.033], [3.198, 8.731, 6.542], [0.568, 2.601, 8.61], [3.735, 3.849, 13.596], [9.346, 1.275, 5.245], [4.648, 2.454, 13.632], [1.461, 1.271, 8.617], [9.196, 4.045, 5.376], [5.107, 2.114, 15.147], [6.877, 6.192, 9.665], [3.53, 8.629, 13.796], [6.15, 9.936, 8.189], [1.002, 10.329, 8.036], [6.601, 5.942, 14.756], [3.392, 6.002, 7.418], [3.493, 7.612, 7.695], [7.88, 4.955, 14.691], [0.441, 7.893, 5.742], [5.853, 1.203, 6.227], [0.282, 7.858, 7.384], [1.754, 5.787, 7.485], [6.083, 5.442, 6.684], [8.421, 6.852, 9.751], [5.073, 0.465, 10.499], [0.398, 6.431, 8.194], [9.341, 2.633, 6.166], [6.789, 4.731, 10.298], [2.832, 5.008, 11.08], [2.081, 8.043, 5.47], [0.166, 2.857, 7.068], [4.703, 9.292, 6.06], [2.304, 5.02, 9.588], [6.062, 10.117, 6.572], [10.09, 9.16, 5.161], [6.255, 6.427, 13.205], [6.029, 2.026, 8.688], [6.523, 7.679, 12.17], [9.2, 10.286, 5.936], [1.01, 9.311, 9.259], [1.519, 3.668, 9.281], [0.71, 9.474, 10.828], [9.614, 5.577, 7.598], [10.502, 8.073, 11.192], [3.719, 4.782, 14.935], [9.755, 2.36, 9.546], [6.267, 6.156, 8.127], [7.897, 9.434, 17.914], [4.55, 5.86, 6.217], [5.909, 2.634, 12.66], [10.116, 6.56, 5.23], [7.469, 5.895, 5.911], [5.995, 3.833, 6.688], [8.076, 2.392, 7.145], [6.22, 0.522, 9.415], [3.583, 1.366, 13.059], [9.087, 5.544, 6.022], [9.051, 1.308, 10.592], [3.85, 4.76, 8.388], [1.998, 9.844, 11.654], [0.266, 7.293, 13.902], [6.033, 7.219, 10.663], [0.201, 7.922, 15.342], [6.465, 2.39, 7.17], [8.748, 1.985, 11.991], [1.055, 6.195, 9.656], [9.215, 7.099, 11.185], [0.644, 10.307, 17.638], [7.934, 0.252, 19.478], [4.547, 0.549, 21.636], [8.039, 1.811, 23.215], [10.351, 2.813, 16.491], [10.155, 3.415, 18.433], [0.857, 0.587, 19.478], [6.285, 2.962, 23.644], [2.868, 3.972, 16.018], [4.761, 5.816, 19.45], [9.785, 4.397, 22.112], [1.135, 4.867, 17.988], [4.546, 5.799, 21.63], [9.792, 0.52, 23.589], [1.036, 0.554, 21.631], [4.541, 7.058, 23.212], [2.735, 10.166, 19.766], [6.296, 6.901, 18.616], [9.795, 8.212, 23.642], [8.042, 8.527, 21.828], [4.544, 8.526, 21.823], [4.546, 4.67, 17.95], [1.441, 2.391, 18.954], [4.54, 1.811, 23.215], [5.252, 5.183, 15.263], [1.354, 6.084, 19.536], [9.434, 1.634, 19.042], [6.003, 1.148, 16.599], [9.058, 7.171, 19.197], [1.037, 1.812, 23.214], [6.238, 9.851, 20.106], [1.036, 3.278, 21.822], [1.038, 7.062, 23.208], [10.146, 0.854, 14.313], [2.908, 6.173, 14.516], [9.826, 0.87, 16.147], [6.296, 0.521, 23.586], [4.539, 3.273, 21.82], [2.788, 5.769, 23.574], [9.792, 9.649, 22.115], [8.035, 5.804, 21.631], [2.788, 4.392, 22.11], [8.036, 3.277, 21.824], [1.031, 5.802, 21.628], [4.039, 1.844, 18.029], [2.849, 4.628, 19.967], [3.193, 7.096, 19.223], [7.961, 5.602, 19.305], [9.826, 4.655, 20.027], [2.789, 8.209, 23.64], [6.498, 1.392, 18.622], [4.676, 0.547, 19.437], [0.984, 7.878, 18.724], [6.29, 5.769, 23.588], [9.774, 9.761, 19.938], [6.289, 8.211, 23.645], [6.119, 8.38, 17.032], [6.295, 9.644, 22.118], [8.047, 0.554, 21.633], [9.752, 8.455, 17.941], [2.965, 3.562, 17.958], [6.288, 4.396, 22.114], [7.906, 1.336, 16.017], [9.787, 2.963, 23.642], [2.789, 0.52, 23.582], [8.041, 7.059, 23.216], [2.788, 2.961, 23.64], [8.632, 4.588, 17.707], [6.333, 4.614, 20.061], [1.041, 8.529, 21.818], [9.786, 5.77, 23.584], [2.792, 9.645, 22.115], [4.166, 7.768, 16.351], [1.145, 5.788, 12.717], [1.077, 2.0, 12.96], [5.99, 9.118, 12.576], [1.79, 8.255, 15.812], [9.787, 4.808, 15.634], [10.152, 0.188, 10.999], [6.938, 7.192, 15.703], [7.732, 0.196, 13.574], [4.014, 9.98, 12.215], [8.152, 7.847, 12.16], [2.763, 8.729, 17.903], [0.389, 4.26, 13.843], [4.745, 9.741, 17.953], [6.143, 9.918, 15.722], [4.856, 3.322, 10.557], [7.935, 4.134, 12.388], [9.765, 9.179, 15.8]]}, "run_times": ["melt and quench of 2 cells with the learned potential PET-MAD, 64 runs (162 atoms): 1,963 to 6,374 s each on 4 vCPUs (AMD EPYC, Intel Xeon).", "r²SCAN relaxation, 128 runs (162 atoms): 132 to 959 s each on 16 vCPUs (AMD EPYC, Intel Xeon).", "HSE06 single point, 4 runs (162 atoms): 443 to 1,154 s each on 16 vCPUs (AMD EPYC, Intel Xeon)."]}